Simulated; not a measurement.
{"material": "amorphous Ge₂₆Ga₈Te₆₆", "nominal_atomic_percent": {"Ga": 8.0, "Ge": 26.0, "Te": 66.0}, "how_its_cells_were_made": "A learned potential (a NEP) cooled 6 melts of about 100 atoms (starting temperature 1200 K) at 0.7 K/ps, under 0.3 GPa, and another, PET-MAD, annealed them. VASP, in r²SCAN+rVV10 without spin, then relaxed each glass's atoms and volume at 0 K. The melts were cooled under a load, which was chosen to bring six trial glasses near their measured densities. So fast a quench leaves more disorder than a real glass has, and the composition may really crystallise or unmix.", "cells": 6, "density": {"method": "The volume that VASP's r²SCAN+rVV10 gave after the learned potential's quench.", "known_error": "It was about 4% under the measured density in 32 chalcogenide glasses and films.", "g_per_cm3": 5.4}, "thermal_conductivity": {"method": "Calculated by the harmonic theory of Allen and Feldman, in r²SCAN+rVV10 without spin, by our plane-wave PAW DFT code. That relaxed each cell's atoms again at its volume, to 0.003 eV/Å, and found its force constants by perturbation theory, at 420 eV and Γ. They were interpolated to 4×4×4 wavevectors, with the long-ranged forces of the Born charges. Those forces are left out in cells 1, 2, 3, 5 and 6, where the filled and empty levels at that k-point, which may be a defect's, lie within 0.5 eV, and the levels there are smeared by 0.05 eV. A mode's diffusivity sums its couplings to the others by the heat flux, and we gave that sum's delta function a Gaussian's standard deviation of 0.29 to 0.3 meV, which is four spacings of the lower half of the modes. The modes have Bose–Einstein statistics, and the structure is frozen at every temperature. Anharmonicity, the long free paths of sound waves, any electrons' heat and a film's interfaces are left out.", "known_error": "It usually reads low, and it failed its check on changes. For about 35 chalcogenide glasses and films at room temperature, it gave a median of about 0.75 of the measured value, and 0.6 to 1.15 for eight in ten. Most bulk selenides read about 0.7, as did Ge₂Sb₂Te₅, the best-measured film, while one laboratory's films and two Te-rich glasses mostly read high. It followed the changes among bulk Ge–Ga–Se glasses, but among like tellurides it did worse than assuming none. Other temperatures are unchecked, and many such glasses soften or crystallise below 600 K.", "numerical_tests": "In tests on about ten chalcogenide cells, another k-point moved the value at 300 K by up to 4%, and the recommended 500 eV by about 1% at most. Leaving out the Born charges' forces lowered it by 2 to 6%. VASP's force constants, with our own sum, gave 7% more in one cell. Twice the atoms moved GeSe₂'s by −1 ± 3%.", "at_300_k_w_per_m_k": 0.131, "its_standard_error_over_the_cells": 0.003, "by_cell_at_300_k_w_per_m_k": {"1": 0.134, "2": 0.128, "3": 0.141, "4": 0.132, "5": 0.122, "6": 0.131}, "thermal_diffusivity_at_300_k_mm2_per_s": 0.109, "by_temperature_w_per_m_k": {"100 K": 0.123, "150 K": 0.128, "200 K": 0.13, "250 K": 0.131, "300 K": 0.131, "400 K": 0.132, "500 K": 0.132, "600 K": 0.132}, "notes_on_the_results": {"cautions": ["Cell 5: It had an imaginary mode of 8.1 cm⁻¹ at Γ, and was pushed along that and relaxed again."]}}, "minimum_thermal_conductivity": {"method": "Cahill and Pohl's formula, for comparison, with the speeds of sound from Voigt's averages of VASP's r²SCAN+rVV10 elastic constants. For those a learned potential proposed how the ions follow a strain.", "known_error": "It reads high. For about 35 chalcogenides, the value at 300 K was a median 1.3 times the measured one, and 1.1 to 2.1 for eight in ten. Such cells' Young's moduli average about 14% under the measured ones, so the speeds are probably a little low.", "longitudinal_and_transverse_speeds_km_per_s": [2.34, 1.28], "at_300_k_w_per_m_k": 0.26, "at_high_temperature_w_per_m_k": 0.26}, "thermodynamics": {"method": "Our harmonic sums over the same r²SCAN+rVV10 modes of our DFT code, at constant volume.", "known_error": "They weren't checked against measurements. They leave out anharmonicity, expansion, the glass transition and the configurational entropy.", "heat_capacity_j_per_g_k": {"100 K": 0.18, "150 K": 0.204, "200 K": 0.214, "250 K": 0.219, "300 K": 0.222, "400 K": 0.225, "500 K": 0.227, "600 K": 0.228}, "vibrational_entropy_at_300_k_j_per_k_and_mole_of_atoms": 46.4, "zero_point_energy_mev_per_atom": 20.8}, "vibrations": {"method": "Our sums over the same harmonic r²SCAN+rVV10 modes and Allen–Feldman diffusivities of our DFT code, with the cells pooled. A participation ratio is 1 where all atoms share a mode's energy equally.", "known_error": "They weren't checked against measurements. In four cells of various glasses, VASP's wavenumbers agreed within about 5 cm⁻¹ (root mean square). So small a cell describes the lowest band poorly, and overstates a localised mode's participation ratio.", "columns": ["per cent of the modes", "their mean diffusivity in mm²/s", "per cent of the conductivity at 300 K", "their mean participation ratio at Γ", "per cent of the infrared intensity at Γ, by the Born charges of cell 4"], "by_wavenumber_per_cm": {"0 to 20": [2.8, 0.486, 12.7, 0.32, 0.2], "20 to 40": [11.0, 0.26, 26.9, 0.43, 2.7], "40 to 60": [15.0, 0.188, 26.5, 0.46, 7.0], "60 to 80": [15.5, 0.135, 19.7, 0.46, 8.4], "80 to 100": [9.6, 0.074, 6.7, 0.35, 5.5], "100 to 120": [5.1, 0.028, 1.3, 0.16, 9.7], "120 to 140": [7.5, 0.027, 1.9, 0.17, 8.7], "140 to 160": [4.4, 0.015, 0.6, 0.09, 8.3], "160 to 180": [6.8, 0.013, 0.8, 0.1, 7.0], "180 to 200": [6.5, 0.015, 0.9, 0.1, 13.4], "200 to 220": [7.4, 0.02, 1.3, 0.12, 16.5], "220 to 240": [6.0, 0.014, 0.7, 0.09, 10.1], "240 to 260": [1.7, 0.004, 0.1, 0.04, 1.7], "260 to 280": [0.4, 0.0, 0.0, 0.03, 0.3], "280 to 300": [0.1, 0.0, 0.0, 0.03, 0.5]}}, "run_times": ["r²SCAN+rVV10 relaxation, perturbation theory and Allen–Feldman sums in our DFT code, 5 runs (100 atoms): 3,987 to 8,681 s each on 16 vCPUs (AMD EPYC).", "r²SCAN+rVV10 relaxation, perturbation theory with a field and Allen–Feldman sums in our DFT code (100 atoms): 4,204 s on 16 vCPUs (AMD EPYC)."]}